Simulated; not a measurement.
{"formula": "La2Pt5Ga3", "space_group": "Ibam", "property": "optical response and colour of a metal", "method": {"name": "r²SCAN", "program": "dft", "known_error": "In our tests on 21 metals, its reflectance near 633 nm missed the measured one by 4 percentage points in the median, but by 19 to 28 in copper, TiN and AuAl₂, and in an earlier test by 38 in VN."}, "notes": ["The spectrum is that of independent particles, without local fields or spin–orbit coupling. The free electrons' damping isn't calculated, but taken as 0.1 eV. The transitions between bands are smeared by 0.1 eV, and their lifetimes, which would smooth peaks and dips, are left out.", "A reflectance is a flat surface's at normal incidence, and the colour is that of its mirror reflection in daylight. They and ε are means over polarisations. The film is free-standing and has that mean ε, and the sunlight is AM1.5G. The sphere is far smaller than the wavelength, and a value for a range is a mean over photon energy. The dip is the lowest clear local minimum from 390 to 750 nm, and its place is only rough.", "r²SCAN misplaces the f levels of La, so the transitions from or to them are unreliable.", "The lowest plasmon is taken as the first energy at which ε₁ rises through zero with an ε₂ under 2, or under 5 if that zero is sharp. The strongest peak of energy loss can lie far higher. Over 8 eV ε₁ often grazes zero, so the plasmon can be many eV wide, and another zero could have counted. Its energy hasn't been tested against measurement."], "structure": {"cell": {"a": 10.004, "b": 13.329, "c": 5.864}, "sites": [["La", "8j", 0.232, 0.3635, 0], ["Pt", "4a", 0, 0, 0.25], ["Pt", "8g", 0, 0.2185, 0.25], ["Pt", "8j", 0.1138, 0.6286, 0], ["Ga", "4b", 0.5, 0, 0.25], ["Ga", "8j", 0.1432, 0.1078, 0]], "relaxed_in": "r²SCAN", "starting_structure": "a calculated one from the Alexandria database"}, "values": {"unscreened_plasma_energy_of_free_electrons_eV": 2.76, "least_unscreened_plasma_energy_over_polarisations_eV": 2.55, "polarisation_of_plasmon_and_onset": "along c", "lowest_plasmon_eV": 12.98, "interband_onset_eV": null, "reflectance_percent": {"450 nm": 47, "550 nm": 44, "633 nm": 55, "650 nm": 57}, "permittivity_at_633_nm": {"ε1": -4.3, "ε2": 14}, "dip_in_reflectance": {"wavelength_nm": 520, "reflectance_percent": 43}, "interband_ε2": {"0.5 eV": 96, "0.75 eV": 53, "1 eV": 39, "1.25 eV": 30, "1.5 eV": 23, "2 eV": 13, "3 eV": 12, "5 eV": 7.8}, "plasmonic_quality_−ε1/ε2_at_633_nm": 0.31, "colour_CIELAB": {"L*": 74, "a*": 8, "b*": 1, "C*": 8}, "sunlight_absorbed_by_an_opaque_piece_percent": 41, "daylight_through_a_10_nm_film_percent": 35, "width_of_hyperbolic_range_eV": 0.0, "absorption_of_a_small_sphere_in_water_um2_per_um3": {"400 to 700 nm": 19, "700 to 1350 nm": 5.4}, "mean_interband_ε2_from_800_to_2500_nm": 43}, "ground_state": {"method": "r²SCAN", "program": "dft", "energy_above_hull_meV_per_atom": 19, "magnetic_order": "none"}, "notes_on_the_results": {"notes": ["The free electrons' plasma energy is 2.76 eV (2.6 along a, 2.8 along b and 2.9 along c). The plasmon is given for light polarised along c, where the crystal conducts best. That polarisation's ε₁ first rises through zero at 0.90 eV, but with an ε₂ of 47 that is too damped to count as a plasmon. The lowest zero that is sharp, or has little loss, is the plasmon at 12.98 eV.", "For light polarised along c, the ε₂ of the transitions between bands is already over 1 at 0.3 eV, the lowest energy that is looked at, so no onset is given. A clear window, in which it stays under 1 just above the plasmon, is looked for only where the plasmon lies under 5 eV.", "At 633 nm, depending on the polarisation, it reflects 52% along a, 59% along b and 55% along c, a contrast of 7 points.", "The absorption of a small sphere of it in water has no strong, clear peak between 0.5 and 5 eV, but rises to 62 μm² per μm³ by 5 eV. The sphere's plasmon needs ε₁ near −3.5 and a small ε₂.", "From 2.52 eV to 5.46 eV, ε₁ is negative for one polarisation and positive for another, and that is the widest of several such stretches. But to count as hyperbolic it has to be larger in size than ε₂ in both, and no such range is 0.05 eV wide. Within that stretch it comes nearest at 3.06 eV, where ε is 2.7 + 12i along a, −0.70 + 9.9i along b and −3.3 + 14i along c."]}, "run_times": {"this_property": ["r²SCAN single point with independent-particle optics (20 atoms, 192 k-points, 96-point k-mesh for the optics, 363 bands, k·p interpolation between the k-points): 2.6 min on 16 vCPUs (Intel Xeon)."]}}